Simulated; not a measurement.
{"formula": "Li2FeSiO4", "space_group": "Pnma", "property": "altermagnetism and spin splitting", "method": {"name": "r²SCAN+U (U = 2.5 eV on Fe)", "program": "dft", "known_error": "Its classing of a given order agreed with a second analysis for all 137 antiferromagnets in our tests, so it is as sure as the calculated order and structure."}, "notes": ["In the calculated order, spins are opposed in half of the Fe–Fe pairs at 4.14 Å and in half at 4.69 Å. The real crystal's pattern can be another.", "The remaining notes are on the crystal's structure and ground state.", "In our tests on oxides, the gap in r²SCAN with a U missed measured ones by 0.5 eV on average, and was about as often too wide as too narrow.", "r²SCAN+U can choose the wrong magnetic order, or give one to a crystal that really has none."], "caution": "The crystal's structure or ground state is in some doubt; see the notes after the results.", "values": {"is_altermagnet": false, "largest_spin_moment_within_a_sphere_μB": 3.33, "best_other_order_less_best_altermagnet_meV_per_magnetic_atom": -6.3}, "structure": {"cell": {"a": 10.585, "b": 6.304, "c": 5.025}, "sites": [["Li", "8d", 0.169, 0.0056, 0.2085], ["Fe", "4c", 0.4167, 0.25, 0.2978], ["Si", "4c", 0.0836, 0.25, 0.6955], ["O", "4c", 0.0912, 0.25, 0.3699], ["O", "4c", 0.435, 0.25, 0.7179], ["O", "8d", 0.1561, 0.0389, 0.8092]], "relaxed_in": "r²SCAN+U (U = 2.5 eV on Fe)", "starting_structure": "a calculated one from the Materials Project"}, "ground_state": {"method": "r²SCAN+U", "program": "dft", "energy_above_hull_meV_per_atom": 6, "magnetic_order": "antiferromagnetic"}, "notes_on_the_results": {"notes": ["It isn't an altermagnet, since a translation takes one spin's atoms to the other's, which makes the two spins' bands the same at every k-point. Of the orders that were searched, the best altermagnet lies 6.3 meV per Fe higher. That compares the best order of each sort on the structure and k-points of the search's rougher runs, and so leaves out what each gains by relaxing.", "The remaining notes are on the crystal's structure and ground state.", "The crystal lies 6 meV per atom above another structure of this formula, one from the Materials Project in space group Pnma too but with its atoms arranged differently.", "The lowest calculated mixture of competing phases rests on the fitted energy of Fe, with which that metal's compounds are usually off by 0.1 eV for each of its atoms, and seldom by over 0.3. Alloys and other metal-rich compounds of Fe are left out in r²SCAN+U, and one of them might lower the mixture."]}}